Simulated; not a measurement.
{"material": "amorphous Si₅₅B₂₄P₂₁ oxide", "nominal_atomic_percent": {"B": 8.04, "O": 66.5, "P": 7.04, "Si": 18.43}, "how_its_cells_were_made": "The learned potential PET-MAD-S 1.6 cooled 6 melts of about 100 atoms (starting temperature 4200 to 4500 K) at 120 K/ps, with its pressure corrected to DFT's, to 45% of their starting temperature, and then to 300 K in a few ps. VASP, in r²SCAN+rVV10 without spin, then relaxed each glass's atoms and volume at 0 K. Springs kept the hot anions from pairing. So fast a quench leaves more disorder than a real glass has, and the composition may really crystallise or unmix.", "cell": "Number 6 of 6. One cell's values scatter about the glass's.", "atoms_in_the_cell": {"B": 7, "O": 64, "P": 7, "Si": 18}, "structure": {"method": "A learned potential's quench, last relaxed in r²SCAN+rVV10 by our DFT code.", "cubic_cell_side_angstrom": 11.114, "positions_angstrom": {"B": [[9.49, 9.24, 10.45], [5.57, 2.99, 0.59], [2.8, 7.4, 9.42], [7.34, 0.93, 7.25], [2.58, 3.47, 7.89], [0.4, 4.62, 4.26], [4.76, 10.79, 4.8]], "O": [[0.95, 10.23, 5.0], [7.77, 6.28, 8.4], [5.18, 3.24, 6.48], [9.91, 10.98, 7.59], [8.66, 3.72, 9.86], [1.66, 7.15, 10.11], [5.26, 0.0, 3.5], [0.96, 0.41, 8.87], [7.05, 5.52, 5.93], [5.8, 2.52, 4.15], [3.64, 0.08, 0.92], [7.08, 10.73, 7.46], [6.95, 8.07, 6.76], [5.01, 9.22, 7.9], [3.6, 6.87, 3.7], [11.04, 7.36, 0.97], [4.92, 3.14, 1.8], [3.54, 8.97, 2.39], [8.6, 5.1, 3.87], [4.99, 7.04, 1.56], [6.35, 0.13, 1.19], [10.98, 3.91, 5.29], [7.92, 0.51, 3.28], [10.93, 9.21, 2.82], [9.09, 2.62, 3.37], [5.28, 6.16, 7.75], [3.64, 4.18, 3.86], [9.46, 1.12, 1.33], [6.99, 7.24, 4.04], [7.03, 9.24, 2.68], [5.21, 1.93, 10.9], [1.46, 5.46, 4.45], [1.66, 10.99, 2.58], [2.38, 8.42, 6.05], [8.64, 9.12, 4.67], [5.6, 9.8, 5.39], [7.04, 1.52, 6.02], [6.51, 3.89, 0.23], [3.76, 8.2, 9.92], [9.28, 9.25, 0.69], [10.95, 4.53, 3.02], [2.44, 6.91, 1.53], [3.56, 5.7, 6.02], [2.78, 2.14, 8.07], [7.78, 1.77, 8.24], [8.91, 7.6, 2.63], [6.05, 4.97, 3.44], [2.92, 6.75, 8.19], [9.99, 1.48, 9.57], [1.75, 9.28, 0.59], [3.37, 10.33, 4.66], [1.41, 4.02, 7.44], [8.95, 8.29, 9.66], [8.92, 4.27, 1.32], [0.73, 1.72, 6.52], [7.94, 6.09, 10.92], [4.65, 0.91, 5.66], [3.6, 4.38, 8.2], [10.39, 0.57, 3.65], [2.44, 10.81, 6.9], [5.2, 10.44, 10.14], [9.94, 3.26, 7.62], [10.39, 10.18, 9.99], [6.38, 8.04, 9.88]], "P": [[5.62, 2.11, 5.66], [3.77, 7.43, 2.23], [7.94, 8.39, 3.62], [10.51, 0.16, 8.9], [9.23, 1.18, 2.77], [3.84, 5.74, 7.51], [2.33, 9.82, 5.66]], "Si": [[8.0, 4.48, 0.01], [5.13, 8.98, 9.48], [1.43, 7.7, 0.51], [9.05, 2.58, 8.8], [1.74, 0.98, 7.55], [6.19, 9.51, 6.82], [3.04, 5.55, 4.47], [9.38, 4.13, 2.84], [5.08, 0.38, 0.23], [0.16, 3.23, 6.72], [5.09, 3.7, 3.29], [6.61, 10.82, 2.72], [2.66, 10.15, 1.63], [0.41, 10.53, 3.51], [6.81, 6.53, 7.14], [7.75, 7.19, 9.76], [7.18, 5.66, 4.32], [10.06, 8.37, 1.78]]}}, "density": {"method": "The volume that VASP's r²SCAN+rVV10 gave after the learned potential's quench.", "known_error": "It was 4% from the measured density (root mean square) in 45 oxide glasses and dense films.", "g_per_cm3": 2.2}, "thermal_conductivity": {"method": "Calculated by the harmonic theory of Allen and Feldman, in r²SCAN+rVV10 without spin, by our plane-wave PAW DFT code. That relaxed the cell's atoms again at its volume, to 0.003 eV/Å, and found its force constants by perturbation theory, at 500 eV and Γ. They were interpolated to 4×4×4 wavevectors, with the long-ranged forces of the Born charges. A mode's diffusivity sums its couplings to the others by the heat flux, and we gave that sum's delta function a Gaussian's standard deviation of 1.7 meV, which is four spacings of the lower half of the modes. The modes have Bose–Einstein statistics, and the structure is frozen at every temperature. Anharmonicity, the long free paths of sound waves, any electrons' heat and a film's interfaces are left out.", "known_error": "It usually reads low, and it failed its check on films. For about 55 bulk oxide glasses at room temperature, it gave a median 0.8 of the measured value, and 0.65 to 1.1 for eight in ten. About a quarter of those were measured as diffusivities, which we multiplied by our own heat capacities. For 19 oxide and nitride films the median was 0.8 too, but that range was 0.5 to 1.6, and it predicted the changes between one laboratory's films no better than assuming none. In–Zn and In–Ga–Zn oxides read 0.45 to 0.75, and no oxide of Hf or Zr could be checked. Other temperatures are nearly unchecked, and the cold values can be much lower still, as Si₃N₄'s was at 100 K.", "at_300_k_w_per_m_k": 0.767, "along_x_y_and_z_at_300_k_w_per_m_k": [0.713, 0.818, 0.769], "by_temperature_w_per_m_k": {"100 K": 0.378, "150 K": 0.525, "200 K": 0.63, "250 K": 0.707, "300 K": 0.767, "400 K": 0.852, "500 K": 0.907, "600 K": 0.945}}, "dielectric_response": {"method": "Perturbation theory in r²SCAN+rVV10 by our DFT code, on a shifted 2×2×2 mesh, with the ions' part from the harmonic modes at Γ. One soft mode can dominate that part in a cell.", "known_error": "These weren't themselves checked against measurements. In 356 oxide cells both constants were a median 2% above those of a method in VASP, whose static constant erred by about 25% against measured oxides. That one was 1.6 to 1.8 times too high for five of nine films with much La or Zr, and only 0.4 to 0.6 of the four highest measured constants, those of Nb₂O₅, SrTa₂O₆, LaLuO₃ and a bismuth borate.", "electronic_dielectric_constant": 2.16, "static_dielectric_constant": 3.9, "mean_born_charges_e": {"B": 2.33, "O": -1.55, "P": 3.38, "Si": 3.29}}, "run_times": ["r²SCAN+rVV10 relaxation, perturbation theory with a field and Allen–Feldman sums in our DFT code (96 atoms): 397 s on 16 vCPUs (AMD EPYC)."]}